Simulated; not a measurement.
{"series": "Ions by the loss of OH from Ga(OH)ₙ, in the gas", "what_changes": "the number of OH ligands, n", "about": "These values are gathered from the members' own records, and the series may have further members that aren't given here. A pair of members is compared in the methods that have both. The methods disagree on it if two put it in opposite orders, each by more than any stated margin, and it's otherwise too close to tell if one is within that margin. Signs are counted likewise. A percentage is null where the mean size is within the margin. Agreement between methods doesn't show that they're right.", "quantities": [{"quantity": "the threshold at 0 K of dissociative attachment, with the electron on what is lost, in eV", "methods_and_checks": ["A threshold is the least energy that an electron has to bring for the parts at rest, with no barrier or resonance calculated, and a negative one means that the step gives out energy. Single points in PySCF, in a triple-zeta basis with diffuse functions (quadruple zeta for CCSD(T)), on ωB97X-D3(BJ) structures, with a shared spin–orbit shift and, unless the value is vertical, zero-point energy. A member may never have been made. Each ion has the lowest form that any start reached. Other isomers weren't searched for, and may lie lower. Thresholds of attachment aren't checked against measurements."], "members": [{"member": "e⁻ + Ga(OH) → Ga + OH⁻", "ωB97M-V": 2.95, "PBE0-D3(BJ)": 2.96, "r²SCAN-D4": 3.01, "B2GP-PLYP-D3(BJ)": 2.96, "CCSD(T)": 2.93}, {"member": "e⁻ + Ga(OH)2 → Ga(OH) + OH⁻", "ωB97M-V": 0.35, "PBE0-D3(BJ)": 0.56, "r²SCAN-D4": 0.66, "B2GP-PLYP-D3(BJ)": 0.42, "CCSD(T)": 0.37}, {"member": "e⁻ + Ga(OH)3 → Ga(OH)2 + OH⁻", "ωB97M-V": 2.59, "PBE0-D3(BJ)": 2.59, "r²SCAN-D4": 2.52, "B2GP-PLYP-D3(BJ)": 2.61, "CCSD(T)": 2.68}], "agreement": {"margin": 0.05, "all methods": {"on_each_member's_sign": {"agree": 3, "disagree": 0}, "on_each_pair's_order": {"agree": 3, "disagree": 0}}, "PBE0-D3(BJ) against ωB97M-V": {"on_each_member's_sign": {"agree": 3, "disagree": 0}, "on_each_pair's_order": {"agree": 3, "disagree": 0}, "mean_difference": 0.0733, "mean_absolute_difference_as_percent_of_the_mean_size": 3.7, "mean_absolute_difference_in_changes_between_members_as_percent_of_their_mean_size": 8.1}, "r²SCAN-D4 against ωB97M-V": {"on_each_member's_sign": {"agree": 3, "disagree": 0}, "on_each_pair's_order": {"agree": 3, "disagree": 0}, "mean_difference": 0.1, "mean_absolute_difference_as_percent_of_the_mean_size": 7.5, "mean_absolute_difference_in_changes_between_members_as_percent_of_their_mean_size": 14.6}, "B2GP-PLYP-D3(BJ) against ωB97M-V": {"on_each_member's_sign": {"agree": 3, "disagree": 0}, "on_each_pair's_order": {"agree": 3, "disagree": 0}, "mean_difference": 0.0333, "mean_absolute_difference_as_percent_of_the_mean_size": 1.7, "mean_absolute_difference_in_changes_between_members_as_percent_of_their_mean_size": 2.3}, "CCSD(T) against ωB97M-V": {"on_each_member's_sign": {"agree": 3, "disagree": 0}, "on_each_pair's_order": {"agree": 3, "disagree": 0}, "mean_difference": 0.03, "mean_absolute_difference_as_percent_of_the_mean_size": 2.2, "mean_absolute_difference_in_changes_between_members_as_percent_of_their_mean_size": 4.2}}}, {"quantity": "the threshold at 0 K of dissociative ionisation, in eV", "methods_and_checks": ["A threshold is the least energy that an electron has to bring for the parts at rest, with no barrier or resonance calculated, and a negative one means that the step gives out energy. Single points in PySCF, in a triple-zeta basis with diffuse functions (quadruple zeta for CCSD(T)), on ωB97X-D3(BJ) structures, with a shared spin–orbit shift and, unless the value is vertical, zero-point energy. A member may never have been made. Each ion has the lowest form that any start reached. Other isomers weren't searched for, and may lie lower. The check that follows covers only the members that are marked as within it. On 16 measured thresholds of dissociative ionisation (of halomethanes, three hydrides and three carbonyls), ωB97M-V is off by a mean of 0.25 eV (2.1%), which passes the limit of 3% that was set beforehand, as do its trends."], "members": [{"member": "e⁻ + Ga(OH) → Ga⁺ + OH + 2 e⁻", "ωB97M-V": 10.57, "PBE0-D3(BJ)": 10.58, "r²SCAN-D4": 10.78, "B2GP-PLYP-D3(BJ)": 10.65, "CCSD(T)": 10.68}, {"member": "e⁻ + Ga(OH)2 → Ga(OH)⁺ + OH + 2 e⁻", "ωB97M-V": 11.68, "PBE0-D3(BJ)": 11.63, "r²SCAN-D4": 11.77, "B2GP-PLYP-D3(BJ)": 11.73, "CCSD(T)": 11.81}, {"member": "e⁻ + Ga(OH)3 → Ga(OH)2⁺ + OH + 2 e⁻", "ωB97M-V": 12.06, "PBE0-D3(BJ)": 11.97, "r²SCAN-D4": 12.05, "B2GP-PLYP-D3(BJ)": 12.09, "CCSD(T)": 12.22}], "agreement": {"margin": 0.05, "all methods": {"on_each_member's_sign": {"agree": 3, "disagree": 0}, "on_each_pair's_order": {"agree": 3, "disagree": 0}}, "PBE0-D3(BJ) against ωB97M-V": {"on_each_member's_sign": {"agree": 3, "disagree": 0}, "on_each_pair's_order": {"agree": 3, "disagree": 0}, "mean_difference": -0.0433, "mean_absolute_difference_as_percent_of_the_mean_size": 0.4, "mean_absolute_difference_in_changes_between_members_as_percent_of_their_mean_size": 6.7}, "r²SCAN-D4 against ωB97M-V": {"on_each_member's_sign": {"agree": 3, "disagree": 0}, "on_each_pair's_order": {"agree": 3, "disagree": 0}, "mean_difference": 0.0967, "mean_absolute_difference_as_percent_of_the_mean_size": 0.9, "mean_absolute_difference_in_changes_between_members_as_percent_of_their_mean_size": 14.8}, "B2GP-PLYP-D3(BJ) against ωB97M-V": {"on_each_member's_sign": {"agree": 3, "disagree": 0}, "on_each_pair's_order": {"agree": 3, "disagree": 0}, "mean_difference": 0.0533, "mean_absolute_difference_as_percent_of_the_mean_size": 0.5, "mean_absolute_difference_in_changes_between_members_as_percent_of_their_mean_size": 3.4}, "CCSD(T) against ωB97M-V": {"on_each_member's_sign": {"agree": 3, "disagree": 0}, "on_each_pair's_order": {"agree": 3, "disagree": 0}, "mean_difference": 0.133, "mean_absolute_difference_as_percent_of_the_mean_size": 1.2, "mean_absolute_difference_in_changes_between_members_as_percent_of_their_mean_size": 3.4}}}, {"quantity": "the threshold at 0 K of dissociative attachment, with the electron on what remains, in eV", "methods_and_checks": ["A threshold is the least energy that an electron has to bring for the parts at rest, with no barrier or resonance calculated, and a negative one means that the step gives out energy. Single points in PySCF, in a triple-zeta basis with diffuse functions (quadruple zeta for CCSD(T)), on ωB97X-D3(BJ) structures, with a shared spin–orbit shift and, unless the value is vertical, zero-point energy. A member may never have been made. Each ion has the lowest form that any start reached. Other isomers weren't searched for, and may lie lower. Thresholds of attachment aren't checked against measurements."], "members": [{"member": "e⁻ + Ga(OH) → Ga⁻ + OH", "note": "One determinant may give only part of the spin–orbit lowering of the free Ga⁻, so thresholds that produce it may be too high.", "ωB97M-V": 4.48, "PBE0-D3(BJ)": 4.21, "r²SCAN-D4": 4.2, "B2GP-PLYP-D3(BJ)": 4.53, "CCSD(T)": 4.46}, {"member": "e⁻ + Ga(OH)3 → Ga(OH)2⁻ + OH", "ωB97M-V": 2.2, "PBE0-D3(BJ)": 2.22, "r²SCAN-D4": 2.2, "B2GP-PLYP-D3(BJ)": 2.33, "CCSD(T)": 2.35}], "agreement": {"margin": 0.05, "all methods": {"on_each_member's_sign": {"agree": 2, "disagree": 0}, "on_each_pair's_order": {"agree": 1, "disagree": 0}}, "PBE0-D3(BJ) against ωB97M-V": {"on_each_member's_sign": {"agree": 2, "disagree": 0}, "on_each_pair's_order": {"agree": 1, "disagree": 0}, "mean_difference": -0.125, "mean_absolute_difference_as_percent_of_the_mean_size": 4.3, "mean_absolute_difference_in_changes_between_members_as_percent_of_their_mean_size": 12.7}, "r²SCAN-D4 against ωB97M-V": {"on_each_member's_sign": {"agree": 2, "disagree": 0}, "on_each_pair's_order": {"agree": 1, "disagree": 0}, "mean_difference": -0.14, "mean_absolute_difference_as_percent_of_the_mean_size": 4.2, "mean_absolute_difference_in_changes_between_members_as_percent_of_their_mean_size": 12.3}, "B2GP-PLYP-D3(BJ) against ωB97M-V": {"on_each_member's_sign": {"agree": 2, "disagree": 0}, "on_each_pair's_order": {"agree": 1, "disagree": 0}, "mean_difference": 0.09, "mean_absolute_difference_as_percent_of_the_mean_size": 2.7, "mean_absolute_difference_in_changes_between_members_as_percent_of_their_mean_size": 3.5}, "CCSD(T) against ωB97M-V": {"on_each_member's_sign": {"agree": 2, "disagree": 0}, "on_each_pair's_order": {"agree": 1, "disagree": 0}, "mean_difference": 0.065, "mean_absolute_difference_as_percent_of_the_mean_size": 2.5, "mean_absolute_difference_in_changes_between_members_as_percent_of_their_mean_size": 7.5}}}]}